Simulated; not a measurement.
{"formula": "K3LiZn2H8", "space_group": "P-3m1", "property": "band gap", "method": {"name": "HSE06, without phonons or spin–orbit coupling, but for the values that name the coupling", "program": "dft", "known_error": "In our tests on crystals other than halides to which it gave 4 to 6 eV, HSE06 missed 14 measured band gaps by 0.4 eV on average, nearly always too narrow, and 28 edges of absorption by as much, either way."}, "notes": ["HSE06's band edges were sought on its k-mesh, at points where the ground state's bands lie at or near their edges, and where its own levels pointed to a narrower gap. So a place that symmetry doesn't fix is usually taken from those bands, and is only rough.", "Coordinates of k are in the reciprocal axes of the conventional cell."], "structure": {"cell": {"a": 5.59, "c": 7.397}, "sites": [["K", "1a", 0, 0, 0], ["K", "2d", "1/3", "2/3", 0.3245], ["Li", "1b", 0, 0, 0.5], ["Zn", "2d", "1/3", "2/3", 0.7559], ["H", "2d", "1/3", "2/3", 0.972], ["H", "6i", 0.1746, 0.8254, 0.6687]], "relaxed_in": "r²SCAN", "starting_structure": "a calculated one from the Alexandria database"}, "values": {"band_gap_eV": 5.13, "gap_type": "indirect", "valence_top_at": "near k = (0.08, 0.08, 0)", "conduction_bottom_at": "K", "least_direct_gap_eV": 5.5, "least_direct_gap_at": "Γ", "band_gap_with_spin_orbit_eV": 5.13}, "ground_state": {"method": "r²SCAN", "program": "dft", "energy_above_hull_meV_per_atom": 4, "band_gap_eV": 4.51, "magnetic_order": "none"}, "notes_on_the_results": {"notes": ["Spin–orbit coupling doesn't change the gap in r²SCAN on this structure, and so is taken not to change HSE06's."]}, "run_times": {"this_property": ["HSE06 single point with band energies (14 atoms, 36 k-points, bands at 6 k-points): 12 s on 16 vCPUs (Intel Xeon).", "r²SCAN+SOC single point with band energies (14 atoms, 48 k-points, with a search for the band edges over many further k-points): 8 s on 16 vCPUs (Intel Xeon).", "Together these used 5.3 vCPU-minutes.", "Of these, the runs added for a study of the band edges with spin–orbit coupling (methods run: r²SCAN+SOC) used 2.1 vCPU-minutes.", "A calculation may also rest on runs that weren't added for it."]}}